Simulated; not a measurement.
{"formula": "CsFeMo2O8", "space_group": "P-3", "property": "shifts of the vibrations at Γ with pressure", "method": {"name": "harmonic modes at Γ, from force constants by displacements in r²SCAN+U, in cells with 2% less and more volume, with the shape and atoms relaxed, in the same magnetic order", "program": "The DFT code, with our own scripts for the modes and their slopes", "known_error": "We haven't tested a magnet's slopes against measurement, but in 14 insulators without moments, half of 62 measured slopes, all under 10 cm⁻¹ per GPa, were met within 0.4."}, "notes": ["A Grüneisen parameter is −d ln ν/d ln V, and a slope is that times the frequency over the bulk modulus, both at zero pressure and 0 K.", "In our tests, two codes' Grüneisen parameters differed by up to 0.15 for lines above 170 cm⁻¹, and mostly by up to 0.4 for those from 90 to 150, and none under 90 was compared. For a line near 90 cm⁻¹ that pressure softens fast, they were −5.9 and −4.4.", "Polar modes are taken at their transverse frequencies.", "The magnetic order lowers the symmetry, and so splits some lines. Their means are given.", "The remaining notes are on the crystal's structure and ground state.", "In our tests on oxides, the gap in r²SCAN with a U missed measured ones by 0.5 eV on average, and was about as often too wide as too narrow.", "r²SCAN+U can choose the wrong magnetic order, or give one to a crystal that really has none."], "structure": {"cell": {"a": 5.567, "c": 8.219}, "sites": [["Cs", "1a", 0, 0, 0], ["Fe", "1b", 0, 0, 0.5], ["Mo", "2d", "1/3", "2/3", 0.2928], ["O", "2d", "1/3", "2/3", 0.083], ["O", "6g", 0.0882, 0.3248, 0.3577]], "relaxed_in": "r²SCAN+U (U = 2.5 eV on Fe and 2.7 eV on Mo)", "starting_structure": "a calculated one from the Materials Project"}, "values": {"highest_mode_slope_cm-1_per_GPa": -4.5, "highest_mode_gruneisen_parameter": -0.07, "least_gruneisen_parameter_of_modes_from_50_cm-1": -0.07, "modes": [{"frequency_cm-1": 59, "symmetry": "Eg", "allowed_in": "Raman", "gruneisen_parameter": 5.9, "slope_cm-1_per_GPa": 23.5, "kinetic_energy_and_motion": "O 70%, Mo 30%"}, {"frequency_cm-1": 61, "symmetry": "Eu", "allowed_in": "infrared", "gruneisen_parameter": 3.1, "slope_cm-1_per_GPa": 12.6, "kinetic_energy_and_motion": "Cs 74%"}, {"frequency_cm-1": 71, "symmetry": "Au", "allowed_in": "infrared", "gruneisen_parameter": 2.9, "slope_cm-1_per_GPa": 14.0, "kinetic_energy_and_motion": "Cs 73%"}, {"frequency_cm-1": 104, "symmetry": "Ag", "allowed_in": "Raman", "gruneisen_parameter": 2.2, "slope_cm-1_per_GPa": 15.4, "kinetic_energy_and_motion": "O 51%, Mo 49%; shifts MoO₄ groups"}, {"frequency_cm-1": 149, "symmetry": "Eu", "allowed_in": "infrared", "gruneisen_parameter": 0.7, "slope_cm-1_per_GPa": 7.1, "kinetic_energy_and_motion": "O 96%; turns MoO₄ groups"}, {"frequency_cm-1": 155, "symmetry": "Eg", "allowed_in": "Raman", "gruneisen_parameter": 1.4, "slope_cm-1_per_GPa": 14.3, "kinetic_energy_and_motion": "O 72%, Mo 28%"}, {"frequency_cm-1": 175, "symmetry": "Au", "allowed_in": "infrared", "gruneisen_parameter": 1.62, "slope_cm-1_per_GPa": 19.0, "kinetic_energy_and_motion": "O 79%, Fe 17%; turns MoO₄ groups"}, {"frequency_cm-1": 218, "symmetry": "Ag", "allowed_in": "Raman", "gruneisen_parameter": 3.23, "slope_cm-1_per_GPa": 47.1, "kinetic_energy_and_motion": "O 72%, Mo 28%; turns MoO₄ groups"}, {"frequency_cm-1": 228, "symmetry": "Eu", "allowed_in": "infrared", "gruneisen_parameter": 0.04, "slope_cm-1_per_GPa": 0.6, "kinetic_energy_and_motion": "Fe 67%, O 26%"}, {"frequency_cm-1": 262, "symmetry": "Au", "allowed_in": "infrared", "gruneisen_parameter": 0.4, "slope_cm-1_per_GPa": 7.0, "kinetic_energy_and_motion": "O 45%, Fe 31%, Mo 24%"}, {"frequency_cm-1": 304, "symmetry": "Eu", "allowed_in": "infrared", "gruneisen_parameter": 0.26, "slope_cm-1_per_GPa": 5.2, "kinetic_energy_and_motion": "O 91%; bends MoO₄ groups"}, {"frequency_cm-1": 333, "symmetry": "Eg", "allowed_in": "Raman", "gruneisen_parameter": 0.06, "slope_cm-1_per_GPa": 1.4, "kinetic_energy_and_motion": "O 88%; bends MoO₄ groups"}, {"frequency_cm-1": 357, "symmetry": "Ag", "allowed_in": "Raman", "gruneisen_parameter": 0.15, "slope_cm-1_per_GPa": 3.5, "kinetic_energy_and_motion": "O 96%; bends MoO₄ groups"}, {"frequency_cm-1": 362, "symmetry": "Eg", "allowed_in": "Raman", "gruneisen_parameter": 0.46, "slope_cm-1_per_GPa": 11.2, "kinetic_energy_and_motion": "O 90%; bends MoO₄ groups"}, {"frequency_cm-1": 373, "symmetry": "Au", "allowed_in": "infrared", "gruneisen_parameter": 0.41, "slope_cm-1_per_GPa": 10.2, "kinetic_energy_and_motion": "O 59%, Fe 38%"}, {"frequency_cm-1": 384, "symmetry": "Eu", "allowed_in": "infrared", "gruneisen_parameter": 0.5, "slope_cm-1_per_GPa": 12.9, "kinetic_energy_and_motion": "O 74%, Mo 18%; bends MoO₄ groups"}, {"frequency_cm-1": 771, "symmetry": "Eg", "allowed_in": "Raman", "gruneisen_parameter": 0.06, "slope_cm-1_per_GPa": 2.9, "kinetic_energy_and_motion": "O 79%, Mo 21%; stretches Mo–O antisymmetrically"}, {"frequency_cm-1": 792, "symmetry": "Eu", "allowed_in": "infrared", "gruneisen_parameter": -0.04, "slope_cm-1_per_GPa": -2.2, "kinetic_energy_and_motion": "O 80%, Mo 20%; stretches Mo–O antisymmetrically"}, {"frequency_cm-1": 873, "symmetry": "Au", "allowed_in": "infrared", "gruneisen_parameter": -0.06, "slope_cm-1_per_GPa": -3.2, "kinetic_energy_and_motion": "O 83%, Mo 17%; stretches Mo–O antisymmetrically"}, {"frequency_cm-1": 955, "symmetry": "Ag", "allowed_in": "Raman", "gruneisen_parameter": -0.01, "slope_cm-1_per_GPa": -0.9, "kinetic_energy_and_motion": "O 82%, Mo 18%; stretches Mo–O antisymmetrically"}, {"frequency_cm-1": 959, "symmetry": "Au", "allowed_in": "infrared", "gruneisen_parameter": -0.03, "slope_cm-1_per_GPa": -1.9, "kinetic_energy_and_motion": "O 97%; stretches Mo–O symmetrically"}, {"frequency_cm-1": 965, "symmetry": "Ag", "allowed_in": "Raman", "gruneisen_parameter": -0.07, "slope_cm-1_per_GPa": -4.5, "kinetic_energy_and_motion": "O 99%; stretches Mo–O symmetrically"}], "bulk_modulus_GPa": 15, "percent_change_of_axes_for_1_percent_of_volume": {"a": 0.34, "c": 0.32}}, "ground_state": {"method": "r²SCAN+U", "program": "dft", "energy_above_hull_meV_per_atom": 0, "magnetic_order": "antiferromagnetic"}, "notes_on_the_results": {"notes": ["A separate calculation of its harmonic spectrum, by frozen waves, found no imaginary mode at its own wavevectors."]}, "run_times": {"this_property": ["r²SCAN+U relaxation in a fixed cell, 9 runs (24 atoms, 96 k-points, spin-polarised): from 54 s (3 steps) to 87 s (6 steps) on 16 vCPUs (AMD EPYC), summing to 10 min.", "r²SCAN+U finite-difference Γ-point phonons with their ground state, 3 runs (24 atoms, 45 k-points, spin-polarised): 5.5 to 20 min each on 16 vCPUs, summing to 40 min.", "Together these used 13 vCPU-hours."]}}